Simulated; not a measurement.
{"formula": "Fe3Rh4In", "space_group": "P4/mmm", "property": "magnetic moments under pressure", "method": {"name": "r²SCAN, from cells of slightly less and more volume with the shape and atoms relaxed, at 0 K", "program": "dft", "known_error": "In our tests of r²SCAN on three strongly magnetic metals, the net moment's fall with pressure was within 12% of the measured one in two of them, but three times too small in YFe₂, and in 29 crystals whose d ln m/d ln V was 1 or more, another meta-GGA found no magnetic order in half, and typically differed by a factor of two in the rest."}, "notes": ["The remaining notes are on the crystal's structure and ground state.", "r²SCAN puts the magnetic metals Cr, Fe and Co too low in energy beside many of their compounds, so one that has been made can seem unstable, most of all where that element is among its competing phases.", "r²SCAN can give a metal moments that are too large, or that the real one lacks, and can choose the wrong order."], "caution": "The crystal's structure or ground state is in some doubt; see the notes after the results.", "values": {"log_moment_slope_with_log_volume": 0.33, "hydrostatic_bulk_modulus_GPa": 199}, "structure": {"cell": {"a": 4.309, "c": 6.122}, "sites": [["Fe", "1a", 0, 0, 0], ["Fe", "1b", 0, 0, 0.5], ["Fe", "1c", 0.5, 0.5, 0], ["Rh", "4i", 0, 0.5, 0.2354], ["In", "1d", 0.5, 0.5, 0.5]], "relaxed_in": "r²SCAN", "starting_structure": "a calculated one from the Alexandria database"}, "ground_state": {"method": "r²SCAN", "program": "dft", "energy_above_hull_meV_per_atom": 18, "magnetic_order": "ferromagnetic"}, "notes_on_the_results": {"notes": ["With 2% less and more volume (steps of 0.02 in ln V), and the shape and atoms relaxed, in the same magnetic order, the pressure changes by +4.17 and −3.79 GPa, which is a bulk modulus of 199 GPa. Each 1% of volume changes a by 0.33% and c by 0.34%.", "The integral of the spin density's size, which is 1.81 μB per atom, changes by −0.66% when squeezed and by +0.65% when stretched, so d ln m/d ln V is 0.33. The net moment changes by −0.058 and +0.052 μB per formula unit.", "The remaining notes are on the crystal's structure and ground state.", "The ground state leaves out spin–orbit coupling, which is strong on Rh, and can change or remove the moments, and with them the order and any gap."]}, "run_times": {"this_property": ["r²SCAN relaxation in a fixed cell, 7 runs (8 atoms, 768 k-points, spin-polarised): from 9 s (1 step) to 28 s (3 steps) on 16 vCPUs, summing to 1.7 min."]}}